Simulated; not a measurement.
{"formula": "YCuOSe", "space_group": "P4/nmm", "property": "band gap under pressure", "method": {"name": "r²SCAN, from cells of slightly less and more volume with the shape and atoms relaxed, at 0 K", "program": "dft", "known_error": "In our tests of r²SCAN on nine mostly stiff crystals without moments, the gap's dE/d ln V was on average 1.0 eV from the measured one and its dE/dP 7 meV per GPa, though a soft crystal's error per GPa can be many times that."}, "notes": ["The remaining notes are on the crystal's structure and ground state.", "r²SCAN puts Cu's and Ag's filled d levels too high, so such a compound's gap is typically 0.6 to 1.1 eV too narrow, and can close."], "values": {"gap_slope_with_pressure_meV_per_GPa": 55.9, "gap_slope_with_log_volume_eV": -4.96, "least_direct_gap_slope_with_log_volume_eV": -4.96, "hydrostatic_bulk_modulus_GPa": 88.8}, "structure": {"origin_choice": 2, "cell": {"a": 3.871, "c": 8.739}, "sites": [["Y", "2c", 0.25, 0.25, 0.3723], ["Cu", "2a", 0.75, 0.25, 0], ["O", "2b", 0.75, 0.25, 0.5], ["Se", "2c", 0.25, 0.25, 0.8185]], "relaxed_in": "r²SCAN", "starting_structure": "a calculated one from the Materials Cloud three-dimensional crystals database, as copied in the data set Massive Atomic Diversity"}, "ground_state": {"method": "r²SCAN", "program": "dft", "energy_above_hull_meV_per_atom": 13, "band_gap_eV": 1.77, "magnetic_order": "none"}, "notes_on_the_results": {"notes": ["With 2% less and more volume (steps of 0.02 in ln V), and the shape and atoms relaxed, the pressure changes by +1.85 and −1.70 GPa, which is a bulk modulus of 88.8 GPa. Each 1% of volume changes a by 0.24% and c by 0.51%.", "The r²SCAN gap changes by +100 meV when squeezed and by −99 meV when stretched, so dE/d ln V is −4.96 eV and dE/dP is 55.9 meV per GPa.", "The gap stays direct, so the least direct gap has nearly the same slope."]}, "run_times": {"this_property": ["r²SCAN relaxation in a fixed cell, 5 runs (8 atoms, 294 k-points): from 21 s (3 steps) to 64 s (5 steps) on 4 vCPUs (Intel Xeon), summing to 3.7 min.", "r²SCAN single point with band energies, 3 runs (8 atoms): from 10 s (72 k-points, bands at 26 k-points) to 10 s (64 k-points, bands at 24 k-points) on 4 vCPUs (Intel Xeon), summing to 30 s.", "Together these used 17 vCPU-minutes."]}}